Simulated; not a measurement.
{"formula": "LiMg4V3O12", "space_group": "I-42d", "property": "spin–orbit splittings at the band edges", "method": {"name": "r²SCAN with spin–orbit coupling", "program": "dft", "known_error": "In our tests on 11 semiconductors with no atom heavier than tellurium, r²SCAN's split-off energies were typically 5% under the measured ones (in Carrier and Wei, arXiv:cond-mat/0403409), while its gaps are usually too narrow, and its spin splittings have had only one test against measurement (Sakano et al., arXiv:1205.3005)."}, "notes": ["The bands, and so the gap, were made self-consistent with spin–orbit coupling, with no atom moved.", "Coordinates of k are in the reciprocal axes of the conventional cell.", "The remaining notes are on the crystal's structure and ground state.", "In a chromate or an alkali metal's vanadate, the gap in r²SCAN can be too wide, as four were by 15 to 23% in our tests."], "values": {"r²SCAN_gap_without_the_coupling_eV": 3.66, "r²SCAN_gap_with_the_coupling_eV": 3.66, "valence_top_at": "zone-boundary point k = (0.5, 0.5, 0)", "conduction_bottom_at": "near k = (0.51, 0, 0.26)", "valence_spin_splitting_meV": 0, "valence_spin_splitting_coefficient_α_eV_Å": "under 0.05", "conduction_spin_splitting_meV": 0, "conduction_spin_splitting_coefficient_α_eV_Å": "under 0.05"}, "structure": {"cell": {"a": 6.856, "c": 18.85}, "sites": [["Li", "4a", 0, 0, 0], ["Mg", "8c", 0, 0, 0.275], ["Mg", "8d", 0.2572, 0.25, 0.125], ["V", "4b", 0, 0, 0.5], ["V", "8d", 0.851, 0.25, 0.125], ["O", "16e", 0.0103, 0.2117, 0.1942], ["O", "16e", 0.042, 0.2284, 0.3517], ["O", "16e", 0.0524, 0.2093, 0.5455]], "relaxed_in": "r²SCAN", "starting_structure": "a measured one from the Crystallography Open Database"}, "ground_state": {"method": "r²SCAN", "program": "dft", "energy_above_hull_meV_per_atom": 5, "magnetic_order": "none"}, "notes_on_the_results": {"notes": ["Without the coupling, neither edge is a threefold level that lies clear of the other bands, so no split-off energy is given.", "Spins at the valence edge: the band's two branches lie within 1 meV of each other. Near the zone-boundary point k = (0.5, 0.5, 0) they have no splitting that is linear in k, or one with a coefficient under 0.05 eV Å. The fit gives about 0.048, which is too small to be resolved here.", "Spins at the conduction edge: the band's two branches lie within 1 meV of each other. Near the zone-boundary point k = (0.5, 0, 0.5) they have no splitting that is linear in k, or one with a coefficient under 0.05 eV Å."]}, "run_times": {"this_property": ["r²SCAN+SOC single point with band energies (40 atoms, 32 k-points, with a search for the band edges over many further k-points): 1.9 min on 16 vCPUs (AMD EPYC)."]}}